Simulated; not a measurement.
{"formula": "AuSn", "space_group": "P6_3/mmc", "property": "dilute substitutional solute", "of": {"solute": "Nb"}, "method": {"name": "r²SCAN supercell, relaxed in a fixed cell and corrected for its strain", "program": "dft", "known_error": "In pure non-magnetic metals, plain r²SCAN missed 22 measured heats of solution by 0.13 eV on average and up to 0.5, 32 changes of volume by 0.6 Å³ and up to 3.8, with transition metals' the worst, and 18 bindings with a vacancy by 0.07 eV and up to 0.2, and all three heats at saturation were 0.3 to 0.7 eV too high; no compound was checked."}, "notes": ["One atom of Nb took the place of one of Au or Sn in a supercell of 48 atoms that repeats every 10.4 Å, and the atoms were relaxed in the fixed cell. Each of two unlike sites was calculated.", "No site between the atoms was calculated. Each relaxation kept its starting symmetry, so a lower form with less would have been missed. Zero-point motion and the entropy of vibrations are left out.", "The values leave out spin–orbit coupling."], "values": {"replaces": "Au", "heat_of_solution_from_its_element_eV": 0.82, "chemical_potential_of_the_replaced_atom_for_that_heat_from_its_element_eV": -0.21, "heat_of_solution_at_saturation_eV": 1.11, "change_of_volume_Å3_per_solute_atom": -0.5}, "structure": {"cell": {"a": 4.355, "c": 5.602}, "sites": [["Au", "2a", 0, 0, 0], ["Sn", "2c", "1/3", "2/3", 0.25]], "relaxed_in": "r²SCAN", "starting_structure": "a measured one from the Crystallography Open Database"}, "ground_state": {"method": "r²SCAN", "program": "dft", "energy_above_hull_meV_per_atom": 0, "magnetic_order": "none"}, "notes_on_the_results": {"notes": ["Its heat of solution on Au is 0.82 eV, counted from bcc Nb (space group Im-3m). That is for the growth of the host that favours the solute most, with a chemical potential, counted from the element at 0 K, of −0.21 eV for Au, in equilibrium with solid Au₂Sn₃ from our own calculations. It would be 1.47 eV on Sn, in the growth that favours each. At saturation the heat on Au is 1.11 eV, with chemical potentials, counted from the elements at 0 K, of −0.29 eV for Nb and −0.21 eV for Au, in equilibrium with solid Au₂Sn₃ from our own calculations and solid Nb₂AuSn from Alexandria. The higher that is, the less dissolves.", "Relaxing moves the nearest atoms: 2 Au by 0.05 Å inwards on average; 6 Sn by 0.01 Å inwards on average. By the cell's stress and the host's bulk modulus, each atom of Nb would shrink the crystal by 0.5 Å³, or 2% of a mean atom's volume. The Nb has next to no moment."]}, "run_times": {"this_property": ["Choice of a supercell: 3 s on 16 vCPUs (Intel Xeon).", "r²SCAN single point, 3 runs (4 atoms, 1,536 k-points): 12 to 15 s each on 4 vCPUs (AMD EPYC), summing to 41 s.", "r²SCAN single point, 4 runs (48 atoms): from 59 s (3×3×3 k-mesh, spin-polarised) to 3.4 min (128 k-points, spin-polarised) on 16 vCPUs, summing to 6.5 min.", "r²SCAN relaxation in a fixed cell, 5 runs (48 atoms, 3×3×3 k-mesh): from 27 s (4 steps) to 2.3 min (spin-polarised, 4 steps) on 16 vCPUs (AMD EPYC), summing to 5.1 min.", "Together these used 3.1 vCPU-hours.", "Its runs, timed or not, include those on the perfect crystal, but not any shared ones behind its elements' energies and its competing phases."]}}